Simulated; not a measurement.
{"formula": "Mo1.5Ni0.5B", "space_group": "I4/mcm", "property": "random alloy", "of": {"alloy": "(Mo1-xNix)2B", "x": 0.25}, "method": {"name": "r²SCAN on a special quasirandom cell of 48 atoms, at 0 K and without the entropy of mixing", "program": "The DFT code, and icet 4.0 for the arrangement", "known_error": "We have no test on such alloys, and in our tests on eight alloys of two metals, the mixing energy missed the measured or fitted one by 17 meV per atom on average, and by 48 in Cu–Au."}, "notes": ["Neither end member was found to have moments, and the cell was calculated without spin.", "The formation energy is relative to bcc Mo, ferromagnetic fcc Ni and α-rhombohedral B."], "values": {"mixing_energy_meV_per_atom": 87.2, "interaction_parameter_eV_per_shared_site": 0.698, "formation_energy_eV_per_atom": -0.229, "density_g_per_cm3": 8.95, "volume_Å3_per_atom": 11.38, "volume_above_vegards_law_percent": 2.0}, "structure": {"cell": {"a": 5.422, "c": 4.646}, "sites": [[{"Mo": 0.75, "Ni": 0.25}, "8h", 0.17, 0.67, 0], ["B", "4a", 0, 0, 0.25]], "relaxed_in": "r²SCAN", "starting_structure": "one between the relaxed Mo2B and Ni2B, both begun in the structure of Mo2B, which is a measured one from the Crystallography Open Database"}, "ground_state": {"method": "r²SCAN", "program": "dft", "energy_above_hull_meV_per_atom": 190}, "notes_on_the_results": {"notes": ["By a learned potential, Mo2B would distort in this structure and gain 10 meV per atom. Its energy and volume leave that out, while the alloy's cell was free to distort, so the mixing energy may be too low, and the departure from Vegard's law may be the distortion's.", "Among measured and predicted phases the hull is of Mo2NiB2 (Immm) and Mo, and lies 103 meV per atom below the end members in this structure, from which the mixing energy is taken.", "The mixing energy takes the end members on the cell's own k-points, and would be 87.5 meV per atom with them on their usual meshes. In our tests on small cells of metals, the k-points left errors of up to 4 meV per atom in the mixing energy.", "The structure is the supercell's average, in Mo2B's symmetry, and the atoms lie up to 0.28 Å from its sites. A learned potential took the relaxation's first steps, and DFT finished it."]}, "run_times": {"this_property": ["r²SCAN single point, 11 runs: from 4 s (6 atoms, 8×8×8 k-mesh, light settings) to 12 s (12 atoms, 256 k-points, spin-polarised, light settings) on 4 vCPUs (AMD EPYC), summing to 82 s.", "r²SCAN relaxation (6 atoms, 8×8×8 k-mesh, 5 steps): 7 s on 4 vCPUs (AMD EPYC).", "r²SCAN relaxation (6 atoms, 11×11×11 k-mesh, 4 steps): 6 s on 16 vCPUs (AMD EPYC).", "r²SCAN single point with band energies (6 atoms, 9×9×9 k-mesh, bands at 248 k-points): 8 s on 4 vCPUs (AMD EPYC).", "The learned potential PET-OMat, first guess at the structure, which DFT may not use (6 atoms): 38 s on 4 vCPUs (Intel Xeon).", "r²SCAN single point, 14 runs: from 5 s (6 atoms, 9×9×9 k-mesh, light settings) to 17 s (6 atoms, 9×9×9 k-mesh, spin-polarised, light settings) on 4 vCPUs (AMD EPYC), summing to 2.4 min.", "r²SCAN single point (48 atoms, 6×6×6 k-mesh): 2.5 min on 16 vCPUs (AMD EPYC).", "r²SCAN relaxation, 2 runs (6 atoms): 9 s (7×7×7 k-mesh, 6 steps) and 13 s (9×9×9 k-mesh, 9 steps) on 4 vCPUs (AMD EPYC).", "r²SCAN relaxation (48 atoms, 96 k-points, 7 steps): 2.3 min on 16 vCPUs (AMD EPYC).", "r²SCAN single point with band energies (6 atoms, 864 k-points, bands at 349 k-points): 13 s on 4 vCPUs (AMD EPYC).", "The learned potential PET-MAD, relaxations of the shaken end members, with the choice of their supercell (48 atoms): 32 s on 4 vCPUs (Intel Xeon).", "icet and the learned potential PET-MAD, search for a special quasirandom structure, and its relaxation to start DFT from (48 atoms): 42 s on 4 vCPUs (Intel Xeon).", "Together these used 1.7 vCPU-hours.", "Its runs, timed or not, include those on its pure end members."]}}